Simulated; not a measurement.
{"formula": "SrLaRh4", "space_group": "F-43m", "property": "surface energy and work function", "of": {"face": "(1 1 1)", "terminations": ["Sr, with 3 Rh at 1.66 Å beneath it as cut", "Rh, with La at 0.55 Å beneath it as cut"]}, "method": {"name": "r²SCAN on a slab", "program": "dft", "known_error": "In our r²SCAN tests, work functions were 0.2 eV too low on average and up to 0.7 (37 faces of 16 crystals), and five elements' mean surface energies within 21% of measurement; compounds' are untested."}, "notes": ["The surface stress is rough: in our test on one face of a metal, it went from 0.8 to 1.9 N/m with the mesh and the thickness.", "The cut breaks 23.5 Sr–Rh (3.18 Å), 11.8 La–Rh (3.18 Å), 11.8 Rh–Rh (2.71 Å) and 11.8 Sr–La (3.32 Å) bonds per nm², for the two new faces together.", "The slab's two sides differ, so its energy and stress are their means, and any pair of numbers is in the order of the terminations.", "The slab is bare and stoichiometric. A learned potential (PET-OMat) chose its cut and starting positions, from which r²SCAN relaxed it, with its middle held. A reconstruction may have been missed, and no other thickness was tried."], "structure": {"cell": {"a": 7.673}, "sites": [["Sr", "4a", 0, 0, 0], ["La", "4c", 0.25, 0.25, 0.25], ["Rh", "16e", 0.625, 0.625, 0.625]], "relaxed_in": "r²SCAN", "starting_structure": "a calculated one from the Alexandria database", "slab": {"atoms": 24, "thickness_A": 17.7, "surface_cell": {"a": 5.43, "b": 5.43, "gamma": 120.0}}}, "values": {"mean_surface_energy_J_per_m2": 1.37, "work_function_eV": [1.82, 2.93], "mean_tensile_surface_stress_averaged_over_directions_N_per_m": 3.3, "outer_atoms_move_out_from_slab_middle_A": [{"Sr": 0.03}, {"Rh": -0.17}]}, "ground_state": {"method": "r²SCAN", "program": "dft", "energy_above_hull_meV_per_atom": 0, "magnetic_order": "none"}, "notes_on_the_results": {"notes": ["Another cut of this face gives 1.38 J/m², as the mean of its two sides."]}, "run_times": {"this_property": ["The learned potential PET-OMat, first guess at the structure, which DFT may not use (6 atoms): 10 s on 4 vCPUs (AMD EPYC).", "The learned potential PET-OMat, screening and relaxations of candidate slabs, 3 runs (at most 112 atoms): from 66 s (1 face) to 2.6 min (7 faces) on 16 vCPUs (AMD EPYC), summing to 5.0 min.", "r²SCAN relaxation in a fixed cell, 7 runs (cell with vacuum): from 25 s (24 atoms, 49 k-points, 5 steps) to 3.3 min (48 atoms, 28 k-points, 11 steps) on 16 vCPUs, summing to 8.6 min.", "r²SCAN single point, 9 runs: from 20 s (24 atoms, 100 k-points, cell with vacuum) to 2.1 min (48 atoms, 60 k-points, cell with vacuum) on 16 vCPUs, summing to 10 min.", "r²SCAN single point, 3 runs (6 atoms): from 62 s (1,700 k-points) to 1.8 min (1,920 k-points) on 4 vCPUs, summing to 4.3 min.", "Together these used 6.6 vCPU-hours.", "These runs were for 7 cuts of its faces together."]}}